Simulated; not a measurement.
{"formula": "CsPb2Cl5", "space_group": "I4/mcm", "property": "refractive index and optical absorption", "method": {"name": "r²SCAN+rVV10 by independent particles, moved to HSE06's gap, without excitons, local fields, phonons or spin–orbit coupling", "program": "dft", "known_error": "In our tests on 54 crystals with direct gaps over 1.2 eV, it missed the refractive index measured below the gap by 3% on average, while Abbe numbers were about a quarter too high, and absorption near the edge was often only half the measured."}, "notes": ["The onsets share the error of HSE06's gap. In our tests on ten halides of Tl or Pb, HSE06 without spin–orbit coupling missed the measured gap by 0.3 eV on average, either way.", "In our tests on five halides of Tl or Pb, HSE06's gap with the coupling was 0.4 to 1.0 eV narrower than the measured one.", "Coordinates of k are in the reciprocal axes of the conventional cell.", "The remaining notes are on the crystal's structure and ground state.", "Without spin–orbit coupling, the gap in r²SCAN+rVV10 of a halide of Tl or Pb is typically about 10% too narrow.", "With spin–orbit coupling a gap in r²SCAN+rVV10 is usually too narrow, so it needn't be nearer the real one than the gap without."], "caution": "Some of these results are doubtful; see the notes after them.", "structure": {"cell": {"a": 8.083, "c": 14.506}, "sites": [["Cs", "4a", 0, 0, 0.25], ["Pb", "8h", 0.1651, 0.6651, 0], ["Cl", "4c", 0, 0, 0], ["Cl", "16l", 0.1537, 0.6537, 0.3725]], "relaxed_in": "r²SCAN+rVV10", "starting_structure": "a measured one from the Crystallography Open Database"}, "values": {"refractive_index_at_long_wavelengths": 2.0, "electronic_permittivity": 4.02, "refractive_index_at_589_nm": 2.07, "refractive_index_at_589_nm_by_polarisation": {"across c": 2.09, "along c": 2.01}, "birefringence_at_long_wavelengths": 0.065, "birefringence_at_589_nm": 0.076, "abbe_number": 23, "onset_of_direct_absorption_at_1_per_μm_eV": 4.95, "onset_above_band_gap_eV": 0.16, "onset_of_direct_absorption_at_10_per_μm_eV": 4.96, "direct_absorption_at_589_nm_per_μm": 0, "efficiency_of_an_ideal_solar_cell_0.5_μm_thick_by_direct_absorption_percent": 0.0}, "measured": ["The measured optical gap is 4.27 eV, from a direct Tauc plot, at an unstated temperature, by optical absorption, on a thin single-crystal plate, taken here to be of the form with space group I4/mcm (Stojkovski and Szafrański, Inorganic Chemistry, 2024).", "A measured optical gap includes the effect of vibrations, which usually narrow it, by as much as 1 eV in the widest gaps. The exciton's binding lowers it too, and only some calculations include that. It can lie above a calculated one where the gap is indirect or forbidden, or where it is read from a Tauc plot, which depends on the kind of transition that is assumed."], "ground_state": {"method": "r²SCAN+rVV10", "program": "dft", "energy_above_hull_meV_per_atom": 0, "magnetic_order": "none"}, "notes_on_the_results": {"notes": ["Every transition is moved up by 0.55 eV, which makes the least direct gap 4.95 eV, as in HSE06. The band gap in HSE06 is 4.79 eV, and without phonons nothing is absorbed between the two.", "The transition across r²SCAN+rVV10's least direct gap, at a point near k = (0.23, 0.23, 1), is allowed: its Kane energy 2|p|²/m is 1.03 eV, as a mean over polarisations (1.5 across c and 0.00 along c).", "The polarisations' onsets lie close together: their spread, from where one reaches 1 per μm to where all do, is 0.07 eV.", "Up to 12 eV, the mean ε₂, smoothed, has peaks of 10 at 6.3 eV and 2.7 at 10.0 eV.", "Spin–orbit coupling, which is left out, narrows the least direct gap by 0.72 eV, and may move the onsets by as much."]}, "run_times": {"this_property": ["HSE06 single point with band energies (16 atoms, 16 k-points, bands at 5 k-points): 30 s on 16 vCPUs (AMD EPYC).", "r²SCAN+rVV10 single point with independent-particle optics, 2 runs (16 atoms, 32 k-points): 43 s (1 k-point for the optics, 41 empty bands) and 7.2 min (84 empty bands) on 4 vCPUs (AMD EPYC).", "Together these used 40 vCPU-minutes."]}}